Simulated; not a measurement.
{"material": "amorphous Ga₈₉Al₁₁ oxide", "family": "amorphous oxide semiconductors", "design": {"base": "Ga", "second": "Al", "second_percent": 11, "third": null, "third_percent": 0, "fourth": null, "fourth_percent": 0}, "nominal_atomic_percent": {"Al": 4.4, "Ga": 35.6, "O": 60.0}, "method": "One cell of this glass, which learned potentials quenched from the melt and DFT then relaxed. One cell's values scatter about the glass's. Springs kept the hot anions from pairing. So fast a quench leaves more disorder than a real glass has, and the composition may really crystallise or unmix. VASP then calculated the cells in r²SCAN+rVV10 at one k-point, without spin. A cell counts as relaxed if no force is over 0.15 eV/Å. A learned potential proposes how the ions follow a strain or a field, and directions in which it slides are pinned. That can leave one cell's modulus a fifth too high. The moduli are Voigt's averages, an upper bound. Neighbours are counted within 1.32 times the cation's usual distance to its three nearest anions, and their means are over the cations. The mean bond length averages each kind of bond's median. The formation energy is from the elements' crystals and molecules, whose runs had their own cutoff and k-meshes, with no correction. The electrons' responses are plain r²SCAN's. The spectrum is of independent electrons on a finer mesh, with the empty bands raised by HSE06's shift. Tauc's line is fitted where α is 30,000 to 200,000 per cm, and no gap is given where it ends well below the cells' lowest transitions. The index is at 633 nm, from ε∞ in a finite field, with that spectrum's dispersion.", "check_against_measurements": {"summary": "Against measurements on dense films and bulk glasses of oxides and oxynitrides, this method's mean error, and its root-mean-square error in a change, were: density 1% low and 5% (45 cases); Young's modulus 18% low and 21% (29 cases); index 1% high and 3% (34 cases); dielectric constant κ 3% low and 37% (76 cases); Tauc gap 13% low and 23% (31 cases, and 1 with no value). Over amorphous materials of all sorts, they were 1% high and 2% for 50 bond lengths, and 1% high and 13% for 53 coordination numbers. No formation energy or thermal conductivity was compared.", "properties": {"density": {"bar": "met", "least_change_taken_as_resolved": "12%"}, "Young's modulus": {"bar": "missed, with an error in a change of 21% (23% among films), against a bar of 11% and 64% for predicting no change", "least_change_taken_as_resolved": "26%"}, "refractive index": {"bar": "missed, with an error in a change of 4.1% among films, against a bar of 3.5% and 19% for predicting no change", "least_change_taken_as_resolved": "7%"}, "dielectric constant κ": {"bar": "missed, with an error in a change of 37% (45% among films), against a bar of 15% and 90% for predicting no change", "least_change_taken_as_resolved": "57%"}, "mean bond length": {"bar": "missed, with an error in a change of 2.7% among films, against a bar of 2% and 22% for predicting no change", "least_change_taken_as_resolved": "4%"}, "mean coordination number": {"bar": "missed, with an error in a change of 13% (15% among films), against a bar of 10% and 69% for predicting no change", "least_change_taken_as_resolved": "17%"}}}, "atoms_in_the_cell": {"Al": 4, "Ga": 36, "O": 60}, "density_g_per_cm3": 4.956, "youngs_modulus_gpa": 123.301, "mean_coordination": 4.525, "mean_bond_length_angstrom": 1.879, "formation_energy_ev_per_atom": -2.136, "bulk_modulus_gpa": 112.815, "shear_modulus_gpa": 46.781, "failures": [], "structure_from_the_learned_potential": {"cubic_cell_side_angstrom": 10.638, "positions_angstrom": {"Al": [[2.021, 6.011, 7.02], [9.228, 8.697, 2.551], [0.362, 7.309, 4.879], [2.727, 0.216, 5.389]], "Ga": [[4.26, 7.151, 1.753], [3.573, 7.972, 4.763], [5.572, 10.558, 4.344], [0.085, 6.179, 1.578], [8.914, 5.899, 6.03], [9.164, 10.032, 10.614], [3.68, 2.886, 10.497], [10.407, 1.001, 4.995], [3.845, 9.477, 10.057], [5.299, 9.266, 6.97], [10.386, 2.051, 2.386], [0.827, 3.71, 10.439], [5.771, 4.16, 1.624], [7.673, 4.744, 8.283], [7.543, 1.165, 6.424], [8.509, 9.007, 5.68], [8.28, 7.897, 8.486], [7.725, 1.976, 3.181], [4.004, 1.275, 8.204], [8.546, 4.185, 0.605], [1.672, 2.85, 7.297], [5.365, 6.911, 9.117], [0.938, 4.32, 4.515], [6.942, 4.051, 5.036], [1.406, 8.859, 2.092], [3.582, 0.755, 2.174], [6.475, 7.316, 4.026], [1.375, 0.511, 10.608], [6.505, 10.385, 1.219], [4.772, 4.03, 7.662], [2.748, 4.243, 2.214], [4.045, 4.964, 5.142], [7.419, 7.155, 0.969], [9.938, 1.67, 8.297], [0.895, 7.945, 9.615], [6.89, 2.053, 9.523]], "O": [[10.287, 9.66, 1.423], [7.528, 0.633, 10.592], [1.289, 4.436, 6.424], [9.328, 0.827, 3.282], [7.38, 8.804, 7.152], [1.99, 7.041, 5.492], [8.774, 2.905, 1.87], [10.29, 5.661, 4.771], [1.049, 5.005, 2.598], [8.717, 6.214, 7.938], [4.725, 10.22, 8.586], [9.674, 8.553, 9.49], [2.81, 4.112, 4.121], [7.123, 5.265, 0.926], [7.011, 7.5, 9.814], [1.191, 7.432, 0.79], [7.85, 9.116, 1.226], [6.474, 3.526, 3.184], [5.309, 3.815, 5.847], [8.072, 8.564, 3.941], [4.685, 10.28, 0.995], [3.499, 9.392, 5.99], [3.646, 5.388, 6.916], [10.359, 0.519, 9.688], [4.856, 7.644, 7.6], [4.661, 6.485, 4.38], [0.203, 8.171, 3.375], [3.041, 1.193, 9.943], [9.084, 7.002, 1.824], [2.483, 4.287, 0.25], [4.292, 5.281, 1.832], [9.769, 7.74, 6.069], [8.977, 0.092, 5.862], [2.895, 1.427, 6.703], [0.19, 1.766, 6.699], [3.566, 2.54, 1.802], [5.518, 8.761, 4.704], [6.474, 0.598, 2.875], [5.882, 5.137, 8.69], [10.174, 4.953, 0.251], [2.043, 10.552, 1.662], [1.994, 9.46, 9.798], [8.128, 4.22, 6.582], [0.324, 2.651, 4.041], [8.137, 1.431, 8.109], [3.298, 3.217, 8.492], [5.628, 2.27, 8.166], [3.078, 8.119, 2.847], [4.291, 7.658, 10.534], [5.565, 2.955, 0.166], [7.66, 2.306, 5.0], [0.494, 3.039, 8.806], [1.344, 6.717, 8.414], [8.131, 3.507, 9.579], [7.398, 5.929, 4.839], [3.872, 0.538, 3.982], [0.76, 2.165, 0.895], [1.192, 10.558, 4.702], [6.043, 7.454, 2.202], [5.953, 0.277, 6.117]]}}, "structure_relaxed_by_dft": {"cubic_cell_side_angstrom": 10.623, "positions_angstrom": {"Al": [[2.021, 5.997, 7.005], [9.212, 8.705, 2.552], [0.351, 7.297, 4.872], [2.707, 0.211, 5.374]], "Ga": [[4.239, 7.153, 1.752], [3.56, 7.959, 4.767], [5.556, 10.548, 4.351], [0.086, 6.196, 1.598], [8.912, 5.884, 6.044], [9.151, 10.032, 10.6], [3.679, 2.891, 10.459], [10.379, 0.988, 4.982], [3.842, 9.465, 10.034], [5.295, 9.24, 6.953], [10.377, 2.004, 2.364], [0.818, 3.731, 10.415], [5.755, 4.148, 1.617], [7.672, 4.732, 8.293], [7.523, 1.176, 6.424], [8.482, 8.991, 5.676], [8.268, 7.892, 8.48], [7.716, 1.966, 3.168], [4.012, 1.267, 8.175], [8.54, 4.191, 0.623], [1.673, 2.849, 7.279], [5.345, 6.899, 9.104], [0.929, 4.303, 4.495], [6.948, 4.043, 5.025], [1.402, 8.872, 2.1], [3.591, 0.763, 2.164], [6.464, 7.304, 4.026], [1.379, 0.519, 10.579], [6.494, 10.354, 1.225], [4.777, 4.023, 7.642], [2.744, 4.237, 2.203], [4.042, 4.94, 5.119], [7.402, 7.156, 0.973], [9.922, 1.679, 8.28], [0.896, 7.933, 9.601], [6.886, 2.05, 9.517]], "O": [[10.282, 9.661, 1.425], [7.517, 0.631, 10.589], [1.285, 4.435, 6.401], [9.302, 0.782, 3.268], [7.345, 8.783, 7.145], [1.979, 7.023, 5.48], [8.771, 2.88, 1.858], [10.264, 5.65, 4.758], [1.052, 5.007, 2.603], [8.718, 6.204, 7.952], [4.745, 10.201, 8.573], [9.667, 8.545, 9.482], [2.808, 4.072, 4.108], [7.105, 5.268, 0.925], [6.988, 7.511, 9.801], [1.208, 7.432, 0.796], [7.851, 9.104, 1.231], [6.476, 3.522, 3.177], [5.309, 3.788, 5.826], [8.054, 8.557, 3.933], [4.674, 10.254, 0.992], [3.479, 9.382, 5.995], [3.643, 5.371, 6.895], [10.348, 0.527, 9.669], [4.817, 7.619, 7.582], [4.654, 6.474, 4.365], [0.195, 8.143, 3.364], [3.052, 1.183, 9.918], [9.063, 7.003, 1.836], [2.484, 4.297, 0.24], [4.286, 5.283, 1.835], [9.756, 7.731, 6.072], [8.957, 0.089, 5.871], [2.89, 1.42, 6.682], [0.188, 1.767, 6.677], [3.594, 2.552, 1.792], [5.524, 8.75, 4.745], [6.451, 0.593, 2.875], [5.877, 5.129, 8.688], [10.158, 4.981, 0.253], [2.04, 10.562, 1.659], [1.992, 9.45, 9.771], [8.121, 4.199, 6.59], [0.313, 2.628, 4.024], [8.121, 1.418, 8.112], [3.295, 3.217, 8.476], [5.634, 2.271, 8.139], [3.072, 8.131, 2.857], [4.27, 7.643, 10.52], [5.569, 2.947, 0.149], [7.693, 2.304, 4.989], [0.496, 3.047, 8.784], [1.34, 6.694, 8.404], [8.144, 3.493, 9.581], [7.39, 5.922, 4.849], [3.852, 0.529, 3.977], [0.777, 2.176, 0.88], [1.175, 10.508, 4.689], [6.022, 7.475, 2.202], [5.926, 0.303, 6.12]]}}, "run_times": ["melt and quench on the learned potential PET-MAD-S 1.6 (with VASP's single points, to correct its pressure), 6 runs (100 atoms): 1,587 to 5,128 s each on 16 vCPUs (AMD EPYC, Intel Xeon).", "r²SCAN+rVV10 relaxation in VASP, 6 runs (100 atoms): 608 to 2,477 s each on 16 vCPUs (AMD EPYC, Intel Xeon).", "r²SCAN response to a field in VASP, 4 runs (100 atoms): 1,869 to 3,879 s each on 16 vCPUs (AMD EPYC, Intel Xeon).", "r²SCAN+rVV10 force constants in VASP, 4 runs (100 atoms): 1,196 to 1,874 s each on 16 vCPUs (AMD EPYC, Intel Xeon).", "r²SCAN+rVV10 elastic constants in VASP, 6 runs (100 atoms): 1,347 to 2,829 s each on 16 vCPUs (AMD EPYC, Intel Xeon).", "HSE06 levels in VASP, 4 runs (100 atoms): 310 to 574 s each on 16 vCPUs (AMD EPYC, Intel Xeon).", "r²SCAN optical spectrum in VASP, 4 runs (100 atoms): 1,538 to 4,141 s each on 16 vCPUs (AMD EPYC, Intel Xeon)."]}